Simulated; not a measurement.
{"formula": "Na2NdBiTe4", "space_group": "P2/m", "property": "refractive index and optical absorption", "method": {"name": "r²SCAN+rVV10 by independent particles, moved to HSE06's gap, without excitons, local fields, phonons or spin–orbit coupling", "program": "our DFT code", "known_error": "We have no test with 4f electrons held in the core, and in our tests on 54 other crystals with direct gaps over 1.2 eV, it missed the refractive index measured below the gap by 3% on average."}, "notes": ["If p, d or f levels of Bi and Te form a band edge, spin–orbit coupling mixes them, which can brighten a weak or forbidden transition, though not one that parity forbids, and can shrink the spread between polarisations. The 4f electrons of Nd are held in the core, so every transition from or to them is missing, and the real crystal can absorb light below these onsets.", "The onsets share the error of HSE06's gap. In our tests on 56 compounds of Tl, Pb or Bi, HSE06 without spin–orbit coupling missed the measured gap by 0.5 eV on average, and was usually too wide.", "Coordinates of k are in the reciprocal axes of the conventional cell.", "The remaining notes are on the crystal's structure and ground state.", "Nd is calculated as trivalent, with its 4f electrons held in the core, so their moment and levels are left out. Its PAW file is pslibrary's, regenerated with an added f projector that was set by agreement with VASP.", "Without spin–orbit coupling, the gap in r²SCAN+rVV10 of a compound of Pb, Bi or Po can be far wider than the real one, as it is in PbTe and Bi₂Te₃.", "With spin–orbit coupling a gap in r²SCAN+rVV10 is usually too narrow, so it needn't be nearer the real one than the gap without.", "The ground state's values with spin–orbit coupling are our DFT code's without it, plus the changes that VASP finds in r²SCAN, since our DFT code can't add it with our PAW files that hold 4f electrons in the core."], "caution": "Some of these results are doubtful; see the notes after them.", "values": {"refractive_index_at_long_wavelengths": 3.07, "electronic_permittivity": 9.42, "refractive_index_at_589_nm": 3.84, "refractive_index_at_589_nm_by_polarisation": {"nearly perpendicular to the ab plane": 3.46, "at 6° from a": 3.87, "along b": 4.15}, "birefringence_at_long_wavelengths": 0.269, "birefringence_at_589_nm": 0.694, "abbe_number": null, "onset_of_direct_absorption_at_1_per_μm_eV": 2.13, "onset_above_band_gap_eV": 0.28, "onset_of_direct_absorption_at_10_per_μm_eV": 2.52, "direct_absorption_at_589_nm_per_μm": 0.74, "efficiency_of_an_ideal_solar_cell_0.5_μm_thick_by_direct_absorption_percent": 17.0}, "structure": {"cell": {"a": 7.8, "b": 4.489, "c": 7.888, "beta": 109.18}, "sites": [["Na", "1a", 0, 0, 0], ["Na", "1e", 0.5, 0.5, 0], ["Nd", "1f", 0, 0.5, 0.5], ["Bi", "1g", 0.5, 0, 0.5], ["Te", "2m", 0.2503, 0, 0.7421], ["Te", "2n", 0.2558, 0.5, 0.2583]], "relaxed_in": "r²SCAN+rVV10", "starting_structure": "a calculated one from the Alexandria database"}, "ground_state": {"method": "r²SCAN+rVV10", "program": "our DFT code", "energy_above_hull_meV_per_atom": 8, "magnetic_order_without_4f_moments": "none"}, "notes_on_the_results": {"notes": ["Every transition is moved up by 0.28 eV, which makes the least direct gap 2.06 eV, as in HSE06. The band gap in HSE06 is 1.85 eV, and without phonons nothing is absorbed between the two.", "The transition across r²SCAN+rVV10's least direct gap, at the zone-boundary point k = (0, 0, 0.5), is forbidden or nearly so: its Kane energy 2|p|²/m is under 0.01 eV. The first transition at that point whose mean Kane energy is 1 eV or more lies 0.49 eV higher.", "Some polarisation reaches 1 per μm at 2.09 eV, and at 2.30 eV all of them do, a spread of 0.21 eV. The first polarisation lies along b and the last nearly perpendicular to the bc plane, 90° apart.", "Up to 9 eV, the mean ε₂, smoothed by 0.1 eV, has peaks of 20 at 3.1 eV and 8.2 at 5.1 eV.", "Light of 589 nm lies above the direct gap, so the index there is the real part of a complex one, which we haven't tested and which can change fast with the wavelength. The mean index rises by 1.0206 from 656 to 486 nm, for an Abbe number of 2.8, which doesn't count, since the crystal absorbs at or near those wavelengths.", "Sunlight (AM1.5G) offers 18.2 mA/cm² above the band gap of 1.85 eV, of which a film 500 nm thick on a mirror, with no reflection at its front, absorbs 12.0 by direct transitions. With only the radiative loss of a perfect absorber with that gap, a film's efficiency would be 17.0%.", "Spin–orbit coupling, which is left out, narrows the least direct gap by an estimated 0.61 eV, and may move the onsets by as much. The absorption at 589 nm could then be much stronger. A solar cell's efficiency could be far from this one.", "The remaining notes are on the crystal's structure and ground state.", "The ground state's band edges weren't searched for again with spin–orbit coupling, so its gap with that may be too wide."]}, "run_times": {"this_property": ["Our DFT code, HSE06 single point with band energies (8 atoms, 45 k-points, bands at 10 k-points): 3.6 min on 16 vCPUs (AMD EPYC).", "Our DFT code, r²SCAN+rVV10 single point with independent-particle optics (8 atoms, 60 k-points, 30-point k-mesh for the optics, 105 bands, k·p interpolation between the k-points): 41 s on 4 vCPUs (Intel Xeon).", "Our DFT code, r²SCAN+rVV10 single point with independent-particle optics (8 atoms, 60 k-points, 1 k-point for the optics, 22 empty bands): 23 s on 4 vCPUs (Intel Xeon).", "Together these used 62 vCPU-minutes."]}}